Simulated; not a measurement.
{"formula": "Ba4CuRe2O12", "space_group": "C2/m", "property": "effective masses", "method": {"name": "r²SCAN without spin–orbit coupling or phonons, as the bare bands' conductivity masses, averaged over each edge's carriers at 300 K", "program": "The DFT code and BoltzTraP2 26.3.1"}, "notes": ["A carrier's mass is the harmonic mean over directions.", "The distance to the next band is the least at one k-point, among the states within 0.1 eV of the edge.", "A density-of-states mass is that of one band with both spins which would hold as many carriers.", "Spin–orbit coupling on its heavy atoms can change the masses markedly.", "The moments are held in their order, which a real crystal may have lost at 300 K. Another order, even of nearly the same energy, can halve or double a heavy mass.", "Values are capped at 50 mₑ. A heavier mass is only rough, and the interpolation's noise can make it far too light.", "Coordinates of k are in the reciprocal axes of the conventional cell.", "The remaining notes are on the crystal's structure and ground state.", "r²SCAN can choose the wrong magnetic order, or give one to a crystal that really has none."], "caution": "Some of these results are doubtful; see the notes after them.", "structure": {"cell": {"a": 10.148, "b": 5.594, "c": 9.726, "beta": 107.67}, "sites": [["Ba", "4i", 0.1323, 0, 0.3901], ["Ba", "4i", 0.2902, 0, 0.8762], ["Cu", "2a", 0, 0, 0], ["Re", "4i", 0.4258, 0, 0.2588], ["O", "4i", 0.2422, 0, 0.1347], ["O", "4i", 0.3875, 0, 0.642], ["O", "8j", 0.034, 0.255, 0.8695], ["O", "8j", 0.116, 0.2625, 0.6347]], "relaxed_in": "r²SCAN", "starting_structure": "a calculated one from the Open Quantum Materials Database"}, "values": {"electron_mass_mₑ": 10, "electron_masses_by_direction_mₑ": {"along b": 3.5, "at 12° from [10−1]": "over 50", "at 9° from [101]": "over 50"}, "electron_density_of_states_mass_mₑ": 13, "effective_density_of_conduction_states_at_300_K_per_cm3": 1.1e+21, "conduction_bottom_at": "near k = (0.86, 0.21, −0.26)", "distance_to_the_next_conduction_band_of_its_spin_eV": 0.42, "distance_to_the_conduction_bottom_of_the_other_spin_eV": 0.47, "hole_mass_mₑ": 11, "hole_masses_by_direction_mₑ": {"at 2° from a": 5.0, "along b": 16, "at 2° from the normal to the ab plane": "over 50"}, "hole_density_of_states_mass_mₑ": 9.7, "effective_density_of_valence_states_at_300_K_per_cm3": 7.6e+20, "valence_top_at": "zone-boundary point k = (0.5, 0.5, 0)", "distance_to_the_next_valence_band_of_its_spin_eV": 0.28, "distance_to_the_valence_top_of_the_other_spin_eV": 0.21}, "ground_state": {"method": "r²SCAN", "program": "dft", "energy_above_hull_meV_per_atom": 0, "magnetic_order": "ferromagnetic", "kind_of_order_is_decided_in_this_method": false}, "notes_on_the_results": {"notes": ["Electrons, whose edge lies at a point near k = (0.86, 0.21, −0.26): 3.48 mₑ along b, 90 at 12° from [10−1] and 600 at 9° from [101], with a harmonic mean of 10.0. Their density-of-states mass, that of one band with both spins which would hold as many carriers as all their valleys do, is 12.7 mₑ. At the edge's own wavevector, the next band of its spin lies 0.65 eV higher. Among the states within 0.1 eV of the edge, that vertical distance falls to about 0.42 eV. The other spin's edge lies about 0.47 eV higher.", "Holes, whose edge lies at the zone-boundary point k = (0.5, 0.5, 0): 4.99 mₑ at 2° from a, 15.5 along b and 77 at 2° from the normal to the ab plane, with a harmonic mean of 10.8. Their density-of-states mass, that of one band with both spins which would hold as many carriers as all their valleys do, is 9.70 mₑ. At the edge's own wavevector, the next band of its spin lies 0.50 eV lower. Among the states within 0.1 eV of the edge, that vertical distance falls to about 0.28 eV. The other spin's edge lies about 0.21 eV lower.", "HSE06 puts the conduction bottom at zone-boundary point k = (1, 0, −0.5), so the electrons' masses may differ from these.", "HSE06 puts the valence top at zone-boundary point k = (1, 0, −0.5), so the holes' masses may differ from these.", "The gap of these bands, 1.45 eV, is well under HSE06's, 3.20, but HSE06 can overstate the gaps of such compounds, so either may be the nearer.", "The remaining notes are on the crystal's structure and ground state.", "The crystal's relaxation began in space group R-3m with 19 atoms in the primitive cell, and didn't keep that symmetry.", "The magnetic order is undecided, since the lowest states are too close to rank with confidence.", "Without a U, the gap in r²SCAN of a compound with moments on an open d shell can be several times too narrow."], "on_the_method": {"known_error": "We have no test on magnets or on bands as narrow as its electrons' and holes', whose masses depend strongly on the functional, and whose real carriers often hop as small polarons."}}, "run_times": {"this_property": ["r²SCAN single point with band energies, 5 runs (19 atoms, 160 k-points, spin-polarised): from 17 s (bands at 59 k-points) to 2.2 min (bands at 320 k-points) on 16 vCPUs, summing to 4.7 min.", "BoltzTraP2, band interpolation and Boltzmann transport (19 atoms, 10 bands, 306 irreducible k-points): 5 s on 4 vCPUs (AMD EPYC).", "Together these used 76 vCPU-minutes."]}}